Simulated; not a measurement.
{"material": "amorphous SiO₂/largely crystalline HfO₂ with an oxide layer of 75% Gd and 25% Li", "family": "dipole layers between amorphous silica and largely crystalline hafnia", "design": {"dopant": "Gd", "codopant": "Li", "share": 25}, "added_cations_1e14_per_cm2": {"Gd": 5.44, "Li": 1.81}, "method": "Learned potentials made this structure. NEP89 quenched the two films, and PET-MAD relaxed them, and then, with every mass set to 25 u, melted the middle of the stack at 5000 K, held it at 3200 K for 4.5 ps, cooled it to 1400 K in 9 ps and then to 100 K, and relaxed it. r²SCAN in VASP at 420 eV (PAW, Γ point, dipole correction) then relaxed it for up to 12 steps, towards 0.12 eV/Å. Atoms tagged 0 stayed where the potentials put them, and those tagged 2 moved as one body. A threshold shift is the vacuum step of a blank, which is the same stack with a layer of HfO₂, less this stack's. The learned potential is poor for open 4f shells, so it melted Y in place of Gd, and only the DFT relaxation tells the two apart. There Gd is trivalent, with its 4f electrons held in the core, so their levels are left out of the gap. Our DFT code has no PAW file of Eu, Gd or Yb with 4f in the core, so VASP calculated these cells. The undoped ones are our DFT code's.", "check_against_measurements": "This method missed its check: for six elements, differences between mean shifts were 0.32 V off, where 0.25 was allowed and predicting no change gives 0.44. That supports a large change's direction, and not its size. The other quantities are unchecked. Measured with Gd alone, in other stacks: about −0.35 V from a cap of unknown dose, though +0.11 V without the gate's silicon overlayer (Caraveo-Frescas et al., Applied Physics Letters, 2012). No measured shift was compared for Li.", "limits": "There is no silicon channel, gate metal or fixed charge, and the layer was put at the interface by hand. The potentials have no explicit long-range electrostatics. PET-MAD's energies favour large dipoles more than r²SCAN's do, so it probably exaggerates differences between layers. The slab's free faces can set its gap. The melt's height is fixed by an assumed volume for each oxide, which the added thickness mostly repeats.", "note": "This is one small glass. Its step scatters from glass to glass by 0.6 to 1.2 V, depending on the layer, so only the mean of many is a prediction. A state's shares are of its weight inside VASP's PAW spheres, and another division would give other shares.", "zero_of_the_shifts": "The blank only adds HfO₂ to HfO₂, which should shift nothing, yet its vacuum step lies 0.26 ± 0.05 V from that of the stack with no layer, for an unknown cause. So the zero of these shifts is unsure by about that much, and those from the blank were mostly more negative than the measured ones.", "threshold_shift_of_all_cells_V": {"mean": -0.629, "standard_error": 0.085, "cells": 126, "mean_from_the_stack_with_no_layer": -0.366}, "r2SCAN": {"vacuum_step_hafnia_less_silica_eV": -0.053, "slab_gap_eV": 4.057, "highest_filled_state_shares": {"O": 0.96, "Si": 0.01, "Hf": 0.0, "Li": 0.0, "Gd": 0.03}, "lowest_empty_state_shares": {"O": 0.44, "Si": 0.3, "Hf": 0.11, "Li": 0.0, "Gd": 0.14}, "threshold_shift_V": -1.364, "largest_force_left_eV_per_angstrom": 0.164, "dopants": {"Gd": {"effective_coordination_number": 5.16, "oxygen_bond_angstrom": 2.283, "share_of_its_oxygens_on_Si": 0.52, "share_of_its_oxygens_on_Hf": 0.44}, "Li": {"effective_coordination_number": 3.08, "oxygen_bond_angstrom": 1.976, "share_of_its_oxygens_on_Si": 0.8, "share_of_its_oxygens_on_Hf": 0.0}}, "Si_O_Si_bridges": 43, "oxygens_on_one_Si": 10, "O_O_bonds": 0}, "structure_from_the_learned_potentials": {"cell_angstrom": [10.5, 10.5, 29.0], "elements": "O O O O O O Si O O O O O Si Si O O Si O O Si O O Si Si O O O Si O Si Si O O O O O Si O O O Si O O Si Si Si O Si Si Si Si Si O O Si Si O O O O O Si O O Si O O O O O O O Hf O Hf Hf O Hf Hf Hf O Hf O O O O O O O Hf Hf O Hf Hf O O O O Hf O O O Hf O O O O Hf O O O O O Hf O O O Hf Hf Hf O Hf O O O Hf Hf O O O O O O O O O O Hf Hf O O O Hf O O O Li O O Gd O O O Li Gd O O Gd Gd Gd Gd O", "tags": "110111010000111101000011111101010110011010100010111110011111100110000001211121212222122121212111212211212112111221112111122221221122122221211122111111111111111111", "positions_angstrom": [[9.542, 4.669, 10.24], [3.545, 1.011, 12.862], [5.738, 10.232, 6.388], [2.475, 5.383, 13.171], [4.194, 3.703, 11.749], [4.772, 1.374, 10.524], [6.43, 6.566, 7.617], [0.155, 6.042, 12.149], [1.25, 0.537, 7.502], [0.655, 1.933, 5.381], [3.642, 8.702, 6.827], [6.142, 5.999, 9.138], [5.738, 3.749, 12.404], [5.078, 6.813, 10.142], [10.074, 1.278, 9.17], [2.232, 9.423, 13.238], [0.728, 7.141, 8.018], [2.306, 1.946, 9.458], [9.621, 7.134, 5.471], [8.644, 1.46, 8.356], [10.139, 5.967, 7.775], [3.02, 0.403, 5.708], [3.109, 4.906, 11.657], [10.024, 1.392, 12.653], [5.428, 8.095, 13.842], [9.307, 2.733, 11.911], [0.955, 1.035, 11.948], [0.809, 5.471, 13.518], [0.461, 9.756, 5.276], [6.182, 8.596, 12.47], [0.999, 1.764, 8.538], [4.132, 6.09, 11.252], [2.16, 6.698, 7.365], [0.734, 6.894, 9.67], [7.078, 4.052, 11.451], [4.944, 6.432, 6.902], [1.363, 0.512, 5.885], [7.978, 2.563, 9.422], [10.106, 8.984, 13.823], [7.773, 0.113, 8.13], [3.483, 0.833, 9.693], [8.379, 9.39, 5.959], [5.58, 4.692, 13.692], [7.14, 9.61, 7.016], [4.124, 10.233, 6.766], [3.674, 7.267, 7.537], [5.944, 2.158, 12.814], [10.28, 2.947, 6.366], [0.375, 5.582, 10.604], [8.695, 9.537, 13.41], [2.259, 0.095, 12.191], [8.468, 3.475, 10.702], [0.27, 4.087, 14.048], [0.056, 8.493, 7.422], [9.87, 8.713, 5.969], [4.995, 1.04, 12.098], [10.23, 1.513, 14.221], [1.807, 4.71, 10.709], [5.739, 10.147, 12.311], [7.774, 10.027, 14.669], [3.431, 6.902, 18.189], [9.252, 5.818, 6.419], [8.962, 2.128, 6.904], [5.832, 7.883, 11.053], [9.232, 6.344, 15.181], [9.746, 4.379, 5.775], [3.961, 7.389, 9.132], [6.796, 8.162, 7.68], [7.65, 5.815, 6.824], [4.055, 0.388, 8.259], [0.745, 3.134, 7.681], [2.811, 10.214, 10.672], [5.249, 6.649, 22.194], [9.038, 5.174, 16.331], [5.237, 0.341, 18.168], [8.788, 5.642, 18.341], [5.248, 2.765, 23.667], [7.041, 8.272, 19.604], [3.498, 4.061, 23.297], [1.805, 0.325, 18.178], [1.749, 2.765, 23.67], [7.0, 9.312, 23.295], [10.499, 0.282, 21.909], [6.998, 2.811, 21.713], [8.77, 4.141, 19.667], [5.251, 8.017, 23.665], [5.248, 10.457, 23.719], [3.468, 9.644, 18.02], [3.497, 2.81, 21.712], [1.799, 5.576, 18.542], [3.499, 9.311, 23.295], [8.78, 9.438, 19.914], [6.996, 4.061, 23.297], [0.056, 2.989, 19.546], [5.314, 10.264, 16.2], [0.272, 4.268, 17.932], [3.499, 0.283, 21.905], [8.801, 1.647, 20.056], [8.747, 6.647, 22.195], [0.002, 8.062, 21.709], [1.705, 9.418, 19.736], [0.085, 6.831, 18.113], [10.499, 9.309, 23.296], [1.686, 1.641, 19.906], [3.5, 5.534, 21.908], [8.779, 6.897, 20.038], [5.252, 1.671, 20.009], [1.748, 6.647, 22.193], [1.738, 0.109, 16.151], [8.213, 5.776, 14.096], [5.374, 6.158, 16.217], [8.749, 8.016, 23.666], [8.748, 10.458, 23.724], [6.95, 3.029, 19.529], [1.79, 4.171, 19.968], [6.922, 4.401, 17.868], [10.5, 2.809, 21.715], [8.753, 0.359, 18.477], [0.011, 8.275, 19.577], [3.543, 3.005, 19.542], [10.306, 1.693, 17.878], [5.25, 1.398, 22.194], [3.5, 8.06, 21.71], [1.748, 5.207, 23.72], [5.248, 5.207, 23.722], [5.18, 5.698, 18.3], [1.749, 1.397, 22.197], [8.75, 2.766, 23.67], [7.043, 1.589, 18.097], [5.256, 4.189, 19.757], [8.745, 5.207, 23.723], [6.997, 5.533, 21.907], [1.726, 6.911, 20.103], [7.002, 8.062, 21.71], [1.748, 8.015, 23.664], [7.001, 0.285, 21.907], [1.75, 10.456, 23.722], [3.502, 8.33, 19.585], [10.498, 4.061, 23.299], [5.321, 9.429, 19.67], [5.286, 6.918, 20.014], [7.084, 6.928, 18.085], [8.751, 1.398, 22.198], [10.496, 5.533, 21.909], [2.769, 7.944, 15.41], [8.062, 2.894, 15.077], [7.446, 1.335, 14.326], [3.464, 4.435, 17.995], [8.862, 0.288, 12.356], [3.461, 9.962, 15.034], [10.409, 9.609, 17.898], [0.359, 6.491, 14.741], [7.768, 8.441, 12.616], [8.888, 4.02, 13.422], [0.58, 8.721, 15.64], [8.904, 7.732, 15.914], [7.206, 9.57, 17.92], [6.914, 4.574, 15.545], [10.057, 2.913, 15.831], [4.088, 6.529, 14.548], [6.807, 8.59, 15.963], [3.547, 1.636, 18.03]]}, "structure_after_r2SCAN": {"cell_angstrom": [10.5, 10.5, 29.0], "elements": "O O O O O O Si O O O O O Si Si O O Si O O Si O O Si Si O O O Si O Si Si O O O O O Si O O O Si O O Si Si Si O Si Si Si Si Si O O Si Si O O O O O Si O O Si O O O O O O O Hf O Hf Hf O Hf Hf Hf O Hf O O O O O O O Hf Hf O Hf Hf O O O O Hf O O O Hf O O O O Hf O O O O O Hf O O O Hf Hf Hf O Hf O O O Hf Hf O O O O O O O O O O Hf Hf O O O Hf O O O Li O O Gd O O O Li Gd O O Gd Gd Gd Gd O", "tags": "110111010000111101000011111101010110011010100010111110011111100110000001211121212222122121212111212211212112111221112111122221221122122221211122111111111111111111", "positions_angstrom": [[9.759, 4.587, 10.156], [3.734, 1.071, 12.822], [5.738, 10.232, 6.388], [2.706, 5.27, 13.076], [4.446, 3.766, 11.545], [4.85, 1.41, 10.446], [6.43, 6.566, 7.617], [0.371, 5.95, 12.071], [1.25, 0.537, 7.502], [0.655, 1.933, 5.381], [3.642, 8.702, 6.827], [6.142, 5.999, 9.138], [5.948, 3.806, 12.281], [5.125, 6.889, 10.113], [10.08, 1.266, 9.161], [2.279, 9.606, 13.336], [0.728, 7.141, 8.018], [2.321, 1.929, 9.441], [9.621, 7.134, 5.471], [8.644, 1.46, 8.356], [10.139, 5.967, 7.775], [3.02, 0.403, 5.708], [3.317, 4.921, 11.551], [10.172, 1.336, 12.522], [5.624, 8.136, 13.668], [9.424, 2.686, 11.849], [1.167, 1.188, 11.874], [1.067, 5.369, 13.405], [0.461, 9.756, 5.276], [6.317, 8.681, 12.29], [0.999, 1.764, 8.538], [4.29, 6.194, 11.314], [2.16, 6.698, 7.365], [0.796, 6.907, 9.645], [7.295, 4.137, 11.38], [4.944, 6.432, 6.902], [1.363, 0.512, 5.885], [8.019, 2.586, 9.397], [10.282, 8.65, 13.354], [7.773, 0.113, 8.13], [3.526, 0.846, 9.694], [8.379, 9.39, 5.959], [5.788, 4.722, 13.582], [7.14, 9.61, 7.016], [4.124, 10.233, 6.766], [3.674, 7.267, 7.537], [6.124, 2.229, 12.686], [10.28, 2.947, 6.366], [0.557, 5.542, 10.524], [8.929, 9.384, 13.041], [2.408, 0.2, 12.21], [8.626, 3.472, 10.644], [0.526, 3.966, 13.881], [0.056, 8.493, 7.422], [9.87, 8.713, 5.969], [5.16, 1.115, 12.014], [10.392, 1.274, 14.104], [2.044, 4.756, 10.557], [5.933, 10.248, 12.251], [8.112, 9.861, 14.373], [3.862, 6.934, 17.965], [9.252, 5.818, 6.419], [8.962, 2.128, 6.904], [5.825, 8.1, 10.857], [9.6, 6.376, 15.026], [9.746, 4.379, 5.775], [3.961, 7.389, 9.132], [6.796, 8.162, 7.68], [7.65, 5.815, 6.824], [4.055, 0.388, 8.259], [0.745, 3.134, 7.681], [2.934, 10.217, 10.712], [5.691, 6.698, 21.929], [9.399, 5.174, 16.145], [5.686, 0.421, 17.96], [9.22, 5.681, 18.134], [5.69, 2.814, 23.402], [7.473, 8.307, 19.369], [3.94, 4.11, 23.032], [2.221, 0.374, 17.966], [2.191, 2.815, 23.404], [7.442, 9.362, 23.03], [10.941, 0.332, 21.644], [7.441, 2.861, 21.448], [9.198, 4.169, 19.423], [5.693, 8.067, 23.4], [5.69, 10.507, 23.454], [3.916, 9.693, 17.678], [3.939, 2.86, 21.447], [2.218, 5.611, 18.313], [3.941, 9.361, 23.03], [9.212, 9.46, 19.708], [7.438, 4.111, 23.032], [0.485, 3.031, 19.319], [5.863, 10.484, 15.962], [0.699, 4.293, 17.715], [3.941, 0.333, 21.64], [9.229, 1.69, 19.83], [9.189, 6.697, 21.93], [0.444, 8.111, 21.444], [2.166, 9.447, 19.464], [0.492, 6.83, 17.926], [10.941, 9.358, 23.031], [2.126, 1.687, 19.664], [3.942, 5.583, 21.643], [9.2, 6.942, 19.794], [5.704, 1.713, 19.752], [2.19, 6.697, 21.928], [2.085, 0.315, 15.963], [8.546, 5.82, 13.949], [5.766, 6.282, 16.037], [9.191, 8.066, 23.401], [9.19, 10.508, 23.459], [7.378, 3.071, 19.301], [2.226, 4.213, 19.725], [7.306, 4.441, 17.681], [10.942, 2.858, 21.45], [9.189, 0.364, 18.299], [0.452, 8.307, 19.328], [3.967, 3.057, 19.302], [10.728, 1.703, 17.715], [5.692, 1.448, 21.929], [3.942, 8.11, 21.445], [2.19, 5.256, 23.455], [5.69, 5.257, 23.457], [5.599, 5.736, 18.115], [2.191, 1.447, 21.932], [9.192, 2.816, 23.405], [7.504, 1.633, 17.874], [5.666, 4.223, 19.54], [9.187, 5.257, 23.458], [7.439, 5.583, 21.642], [2.167, 6.962, 19.848], [7.444, 8.111, 21.444], [2.19, 8.065, 23.399], [7.443, 0.335, 21.642], [2.192, 10.506, 23.457], [3.933, 8.384, 19.315], [10.94, 4.111, 23.034], [5.735, 9.461, 19.399], [5.728, 6.968, 19.771], [7.512, 6.959, 17.858], [9.193, 1.448, 21.933], [10.938, 5.583, 21.644], [3.039, 8.017, 15.265], [8.349, 2.836, 14.908], [7.487, 1.128, 14.664], [3.893, 4.473, 17.752], [9.163, 0.165, 12.04], [3.881, 10.025, 15.039], [10.832, 9.653, 17.705], [0.728, 6.42, 14.614], [7.89, 8.412, 12.239], [9.121, 3.98, 13.313], [0.901, 8.933, 15.154], [9.319, 7.767, 15.762], [7.639, 9.605, 17.712], [7.244, 4.584, 15.377], [10.381, 2.806, 15.671], [4.335, 6.537, 14.425], [7.166, 8.506, 15.806], [3.991, 1.677, 17.815]]}, "run_times": ["melt and quench of 2 cells with the learned potential PET-MAD, 64 runs (162 atoms): 2,185 to 7,418 s each on 4 vCPUs (AMD EPYC, Intel Xeon).", "r²SCAN relaxation in VASP, 126 runs (162 atoms): 1,263 to 5,955 s each on 16 vCPUs (AMD EPYC, Intel Xeon).", "HSE06 single point in VASP, 4 runs (162 atoms): 1,555 to 2,656 s each on 16 vCPUs (AMD EPYC)."]}